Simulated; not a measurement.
{"formula": "Ca4Cu5P6", "space_group": "Cmcm", "property": "plasma frequency and Fermi velocity", "method": {"name": "r²SCAN", "program": "The DFT code and BoltzTraP2 26.3.1", "known_error": "In our tests on 28 metals, its plasma frequencies missed the measured ones by 13% in the median and were mostly too high, most of all in the magnets Fe and FeSn, at 1.7 and 2.6 times the measured."}, "notes": ["BoltzTraP2 interpolated the bands from 555 irreducible k-points. The sums over the Fermi surface are at 300 K, without spin–orbit coupling. The plasma frequency is Drude's, unscreened. All electrons are taken to have one mean free path λ, which isn't calculated. Correlations that make electrons heavier are left out."], "structure": {"cell": {"a": 3.979, "b": 17.57, "c": 15.186}, "sites": [["Ca", "8f", 0, 0.017, 0.1211], ["Ca", "8f", 0, 0.1767, 0.5688], ["Cu", "4c", 0, 0.1455, 0.25], ["Cu", "4c", 0, 0.2956, 0.25], ["Cu", "4c", 0, 0.4396, 0.25], ["Cu", "8f", 0, 0.3539, 0.615], ["P", "4c", 0, 0.5694, 0.25], ["P", "4c", 0, 0.8782, 0.25], ["P", "8f", 0, 0.2155, 0.1215], ["P", "8f", 0, 0.4373, 0.0081]], "relaxed_in": "r²SCAN", "starting_structure": "a calculated one from the Alexandria database"}, "values": {"plasma_frequency_eV": 2.47, "rms_fermi_velocity_1e5_m_per_s": 3.18, "resistivity_times_mean_free_path_1e-16_ohm_m2": 28.1, "lowest_plasma_frequency_eV": 1.34, "highest_plasma_frequency_eV": 3.78, "resistivity_times_mean_free_path_along_best_axis_1e-16_ohm_m2": 12.7, "resistivity_times_mean_free_path_along_worst_axis_1e-16_ohm_m2": 76.1}, "ground_state": {"method": "r²SCAN", "program": "dft", "energy_above_hull_meV_per_atom": 50, "magnetic_order": "none"}, "notes_on_the_results": {"notes": ["The plasma frequency is 3.78 eV along a, 1.50 along b and 1.34 along c, with a root mean square of 2.47. On their own k-mesh, these sums have 0.41 states per eV and atom at the Fermi level.", "The resistivity times λ is 12.7 × 10⁻¹⁶ Ω m² along a, 66.8 along b and 76.1 along c, with a harmonic mean of 28.1."]}, "run_times": {"this_property": ["r²SCAN single point with band energies, 8 runs (30 atoms, 96 k-points): from 34 s (bands at 44 k-points) to 3.2 min (bands at 320 k-points) on 16 vCPUs, summing to 16 min.", "BoltzTraP2, band interpolation and Boltzmann transport, 4 runs (30 atoms, 13 bands): from 3 s (44 irreducible k-points) to 5 s (555 irreducible k-points) on 4 vCPUs (AMD EPYC), summing to 16 s.", "Together these used 4.3 vCPU-hours."]}}